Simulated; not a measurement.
{"formula": "Sc2Ni3Ge", "space_group": "P6_3/mmc", "property": "orbital make-up of the electronic states", "method": {"name": "r²SCAN, with Löwdin's projections of the states", "program": "our DFT code", "known_error": "In our tests on 61 crystals, our DFT code and VASP agreed within 0.05 eV on a centre and 1 point on a share nine times in ten, but another choice of orbitals often changes a share by 10 to 60% of itself, and typically moves a centre by 0.1 eV, or by 0.3 for an early metal's d and 0.7 for a metal's p."}, "notes": ["Our DFT code projects the states on free atoms' orbitals, made orthogonal by Löwdin's method, and our own script averages over energy, so counts and shares are approximate.", "A shell's centre is the mean energy of the middle 80% of its filled states, over all its element's atoms, and its marks are the means around their 10% and 90% points. Its count includes its share of the bonds, so a formally empty shell has one too.", "Energies are from the Fermi level, and states are counted down to −12 eV, or −17 for Sc 3d, Ge 4s and Ge 4p. A shell may have gaps between its marks, so its centre is a mean and needn't be a level. Weight in a distant band can pull a mark far out, and the centre too.", "Densities of states are of both spins, and are converged to about 5%, except beside narrow peaks and in dips. Those at the Fermi level are averaged over about 0.1 eV, so beside a steep edge they take in its tail.", "The rest of the states lies in shells that aren't named, such as most elements' outer s, or in no orbital, as between the atoms. Most metals' empty p shells aren't projected on, so their neighbours' counts and shares take in part of that weight.", "The d shell of Sc is wide enough to take in part of the neighbours' states, so its weight in the filled states and at the Fermi level can be too high."], "structure": {"cell": {"a": 4.992, "c": 7.799}, "sites": [["Sc", "4f", "1/3", "2/3", 0.0607], ["Ni", "6h", 0.8298, 0.6596, 0.25], ["Ge", "2a", 0, 0, 0]], "relaxed_in": "r²SCAN", "starting_structure": "a calculated one from the Alexandria database"}, "values": {"filled_shells": {"Sc 3d": {"electrons_per_atom": 1.9, "centre_eV": -2.3, "lower_mark_eV": -5.1, "upper_mark_eV": -0.5}, "Ni 3d": {"electrons_per_atom": 8.8, "centre_eV": -2.18, "lower_mark_eV": -3.5, "upper_mark_eV": -1.0}, "Ge 4s": {"electrons_per_atom": 1.4, "centre_eV": -9.65, "lower_mark_eV": -10.7, "upper_mark_eV": -4.2}, "Ge 4p": {"electrons_per_atom": 3.4, "centre_eV": -3.84, "lower_mark_eV": -6.1, "upper_mark_eV": -0.8}}, "states_at_the_fermi_level_per_eV_per_atom": 0.46, "mean_states_per_eV_per_atom_in_ranges_from_the_fermi_level": {"−1.5 to 0 eV": 1.07, "−0.3 to 0 eV": 0.58, "0 to 0.3 eV": 0.53, "0 to 1.5 eV": 0.88}, "shares_at_the_fermi_level_percent": {"Ni 3d": 43, "Sc 3d": 32, "Ge 4p": 10, "Ge 4s": 1, "the rest": 14}, "states_at_the_fermi_level_per_eV_per_atom_of_its_element": {"Sc 3d": 0.45, "Ni 3d": 0.4, "Ge 4s": 0.019, "Ge 4p": 0.29}}, "ground_state": {"method": "r²SCAN", "program": "our DFT code", "energy_above_hull_meV_per_atom": 9, "magnetic_order": "none"}, "notes_on_the_results": {"notes": ["Within 1.5 eV of the Fermi level the density of states, per eV and atom and averaged over about 0.1 eV, is highest (2.42) at −1.30 eV. Within 1.5 eV of the Fermi level it is lowest (0.33) at the upper end of that range."]}, "run_times": {"this_property": ["Our DFT code, r²SCAN single point with density of states (12 atoms, 320 k-points, 2,025-point k-mesh for the density of states): 14 s on 16 vCPUs (AMD EPYC)."]}}